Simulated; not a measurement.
{"formula": "YbAgGe", "space_group": "P-62m", "property": "the elastic constants, and the bulk, shear and Young's moduli", "method": {"name": "small strains, starting from the crystal as relaxed in AM05", "program": "VASP 6.6.1", "run_in": "AM05", "as_run": ["VASP strained the relaxed crystal, in AM05."], "in_general": "The cell is strained slightly along each independent direction, its atoms are relaxed, and the elastic constants are read from the stresses, in the ground state's own method and magnetic order. The moduli are Hill's means for a dense polycrystal at 0 K. They say how a perfect crystal gives at first, and nothing of when it yields or breaks. Our DFT code, VASP or ABINIT gives the forces and stresses, and our own scripts fit the constants to them. Outside our DFT code they also relax the atoms, and they correct VASP's stress for its cutoff."}, "notes": ["VASP strained the relaxed crystal, in AM05."], "structure": {"cell": {"a": 7.003, "c": 4.23}, "sites": [["Yb", "3f", 0.4222, 0, 0], ["Ag", "3g", 0.7552, 0, 0.5], ["Ge", "1a", 0, 0, 0], ["Ge", "2d", "1/3", "2/3", 0.5]], "relaxed_in": "AM05", "starting_structure": "a measured one from the Crystallography Open Database"}, "values": {"bulk_modulus_in_GPa": 78, "shear_modulus_in_GPa": 38, "Young's_modulus_in_GPa": 99}, "notes_on_the_results": {"notes": ["Elastic constants in GPa (atoms relaxed under strains of about 2%, x along a and y in the plane of a and b): C₁₁ = 118, C₁₂ = 48.1, C₁₃ = 64.3, C₃₃ = 110, C₄₄ = 55.9.", "A polycrystal, by Hill's mean: bulk modulus 77.8 GPa, shear modulus 38.3 GPa, Young's modulus 98.7 GPa, Poisson's ratio 0.29."]}, "run_times": {"this_calculation": ["The learned potential PET-OMat, finite-difference Hessian to precondition DFT's relaxation, 4 runs (9 atoms): 10 to 11 s each on 4 vCPUs (AMD EPYC), summing to 42 s.", "VASP, AM05 relaxation in a fixed cell for the elastic constants, 4 runs (9 atoms, 896 k-points): from 8.4 min to 2.6 h (both of those: 3 steps) on 16 vCPUs, summing to 4.2 h.", "Together these used 67 vCPU-hours."]}}